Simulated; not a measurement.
{"formula": "LaC6N9", "space_group": "Cmcm", "property": "effective masses", "method": {"name": "r²SCAN without spin–orbit coupling or phonons, as the bare bands' conductivity masses, averaged over each edge's carriers at 300 K", "program": "The DFT code and BoltzTraP2 26.3.1", "known_error": "We have no test on bands as narrow as its holes', whose masses depend strongly on the functional, and whose real carriers often hop as small polarons, while in our tests the electrons' masses of 12 semiconductors were 8% off HSE06's."}, "notes": ["A carrier's mass is the harmonic mean over directions.", "The distance to the next band is the least at one k-point, among the states within 0.1 eV of the edge.", "Coordinates of k are in the reciprocal axes of the conventional cell.", "The remaining notes are on the crystal's structure and ground state.", "The gap in r²SCAN is typically 20 to 30% too narrow, by our tests."], "values": {"electron_mass_mₑ": 1.4, "electron_masses_by_direction_mₑ": {"along a": 0.97, "along b": 1.7, "along c": 1.8}, "electron_density_of_states_mass_mₑ": 2.1, "effective_density_of_conduction_states_at_300_K_per_cm3": 7.6e+19, "conduction_bottom_at": "near k = (0.25, 0, 0)", "distance_to_the_next_conduction_band_eV": 0.05, "hole_mass_mₑ": 11, "hole_masses_by_direction_mₑ": {"along c": 7.0, "along a": 10, "along b": 49}, "hole_density_of_states_mass_mₑ": 12, "effective_density_of_valence_states_at_300_K_per_cm3": 1.1e+21, "valence_top_at": "Γ", "distance_to_the_next_valence_band_eV": 0.0}, "structure": {"cell": {"a": 7.965, "b": 11.714, "c": 10.372}, "sites": [["La", "4c", 0, 0.2131, 0.25], ["C", "8g", 0.1408, 0.9137, 0.25], ["C", "16h", 0.1418, 0.3556, 0.5497], ["N", "4c", 0, 0.9696, 0.25], ["N", "8f", 0, 0.3412, 0.0098], ["N", "8g", 0.2284, 0.3692, 0.25], ["N", "16h", 0.225, 0.1349, 0.0949]], "relaxed_in": "r²SCAN", "starting_structure": "a calculated one from the Materials Project"}, "ground_state": {"method": "r²SCAN", "program": "dft", "energy_above_hull_meV_per_atom": 279, "magnetic_order": "none"}, "run_times": {"this_property": ["r²SCAN single point with band energies, 5 runs (32 atoms, 24 k-points): from 9 s (bands at 32 k-points) to 38 s (bands at 320 k-points) on 16 vCPUs (AMD EPYC), summing to 2.2 min.", "r²SCAN single point with band energies (32 atoms, 24 k-points, bands at 2 k-points): 8 s on 4 vCPUs (AMD EPYC).", "BoltzTraP2, band interpolation and Boltzmann transport (32 atoms, 17 bands, 325 irreducible k-points): 6 s on 4 vCPUs (AMD EPYC).", "Together these used 37 vCPU-minutes."]}}